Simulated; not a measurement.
{"formula": "NaTl2InI6", "space_group": "R3", "property": "Bader charges", "method": {"name": "r²SCAN+rVV10, with Bader's analysis of the density", "program": "our DFT code", "known_error": "In our tests on over 100 crystals, our DFT code's and VASP's mean charges of an element differed by 0.01 e in the median, and by about 0.3 e at most, in perchlorates, where our DFT code's match a calculation with all the electrons."}, "notes": ["A Bader charge is not an oxidation state: in a salt it's usually smaller, and in an alloy it also counts how the atoms share the space.", "Our own script averages the atoms' charges, and gives any maximum of the density on a bond between two like atoms of a non-metal or metalloid to those atoms.", "The values leave out spin–orbit coupling.", "The remaining notes are on the crystal's structure and ground state.", "Without spin–orbit coupling, the gap in r²SCAN+rVV10 of a halide of Tl or Pb is typically about 10% too narrow.", "With spin–orbit coupling a gap in r²SCAN+rVV10 is usually too narrow, so it needn't be nearer the real one than the gap without."], "structure": {"cell": {"a": 8.369, "c": 19.689}, "sites": [["Na", "3a", 0, 0, 0], ["Tl", "3a", 0, 0, 0.2171], ["Tl", "3a", 0, 0, 0.7296], ["In", "3a", 0, 0, 0.5064], ["I", "9b", 0.0274, 0.6118, 0.2609], ["I", "9b", 0.0849, 0.348, 0.091]], "relaxed_in": "r²SCAN+rVV10", "starting_structure": "a calculated one from the Alexandria database"}, "values": {"mean_charges_e": {"Na": 0.86, "Tl": 0.64, "In": 1.26, "I": -0.57}, "mean_basin_volumes_Å3": {"Na": 10.0, "Tl": 35.9, "In": 17.5, "I": 49.8}}, "ground_state": {"method": "r²SCAN+rVV10", "program": "our DFT code", "energy_above_hull_meV_per_atom": 52, "magnetic_order": "none"}, "run_times": {"this_property": ["Our DFT code, r²SCAN+rVV10 single point with Bader charges (10 atoms, 98 k-points): 45 s on 4 vCPUs (Intel Xeon)."]}}